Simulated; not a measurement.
{"formula": "Ga2GeTe4", "space_group": "I-42m", "property": "Bader charges", "method": {"name": "r²SCAN+rVV10, with Bader's analysis of the density", "program": "our DFT code", "known_error": "In our tests on over 100 crystals, our DFT code's and VASP's mean charges of an element differed by 0.01 e in the median, and by about 0.3 e at most, in perchlorates, where our DFT code's match a calculation with all the electrons."}, "notes": ["A Bader charge is not an oxidation state: in a salt it's usually smaller, and in an alloy it also counts how the atoms share the space.", "Our own script averages the atoms' charges, and gives any maximum of the density on a bond between two like atoms of a non-metal or metalloid to those atoms.", "Electrons between the atoms, as in an electride, count as an atom's unless the density has a maximum there.", "The values leave out spin–orbit coupling."], "caution": "The crystal's structure or ground state is in some doubt; see the notes after the results.", "values": {"mean_charges_e": {"Ga": 0.69, "Ge": 0.41, "Te": -0.45}, "mean_basin_volumes_Å3": {"Ga": 18.6, "Ge": 25.9, "Te": 41.3}}, "structure": {"cell": {"a": 5.954, "c": 12.863}, "sites": [["Ga", "4d", 0, 0.5, 0.25], ["Ge", "2a", 0, 0, 0], ["Te", "8i", 0.2173, 0.2173, 0.3736]], "relaxed_in": "r²SCAN+rVV10", "starting_structure": "a calculated one from the Alexandria database"}, "ground_state": {"method": "r²SCAN+rVV10", "program": "our DFT code", "energy_above_hull_meV_per_atom": 132, "magnetic_order": "none"}, "notes_on_the_results": {"notes": ["The remaining notes are on the crystal's structure and ground state.", "The ground state's bands, in r²SCAN+rVV10, touch or overlap only slightly, and that functional can close a real gap."]}, "run_times": {"this_property": ["Our DFT code, r²SCAN+rVV10 single point with Bader charges (7 atoms, 392 k-points): 51 s on 4 vCPUs (Intel Xeon)."]}}